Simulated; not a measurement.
{"formula": "C21H14BrClN2", "space_group": "P-1", "property": "point defect", "of": {"defect": "Br vacancy"}, "method": {"name": "HSE06 supercell at one k-point, with the atoms held where r²SCAN+rVV10 left them after a search in PBEsol, and corrected for its size", "program": "VASP 6.6.1, with our DFT code for the band gap and the permittivities, and pydefect 0.10.1 for the correction", "known_error": "Seven anion vacancies' levels were 0.5 eV from measured ones on average."}, "notes": ["Charges from +3 to −1 were calculated, in a supercell of 156 atoms whose images lie 10.3 Å apart. There, at one mean-value k-point, away from Γ, VASP relaxed nine defect structures with PBEsol, and then, with r²SCAN+rVV10, the best at each charge that the defect held. A relaxation stops, often at its first step in the second functional, once it is predicted to gain under 4 meV more in the first or 8 meV in the second, and that gain is counted. One that runs out of steps may have up to 50 meV left. The size correction (after Kumagai and Oba) uses a static permittivity of 2.6 to 4.2 by axis.", "The remaining notes are on the crystal's structure and ground state.", "In a crystal of molecules, the gap in r²SCAN+rVV10 was typically 35 to 45% narrower than by G₀W₀ in our tests."], "caution": "Some of these results are doubtful; see the notes after them.", "structure": {"cell": {"a": 5.809, "b": 8.802, "c": 16.182, "alpha": 85.43, "beta": 85.9, "gamma": 87.03}, "sites": [["C", "2i", 0.0049, 0.2645, 0.3325], ["C", "2i", 0.026, 0.6347, 0.2248], ["C", "2i", 0.0442, 0.0752, 0.851], ["C", "2i", 0.0648, 0.6368, 0.7327], ["C", "2i", 0.1664, 0.8447, 0.1353], ["C", "2i", 0.1757, 0.3395, 0.3689], ["C", "2i", 0.1865, 0.2877, 0.762], ["C", "2i", 0.19, 0.6022, 0.8778], ["C", "2i", 0.2029, 0.6991, 0.1734], ["C", "2i", 0.2205, 0.142, 0.8], ["C", "2i", 0.2253, 0.6608, 0.7952], ["C", "2i", 0.2276, 0.1691, 0.4968], ["C", "2i", 0.3092, 0.2844, 0.4392], ["C", "2i", 0.3352, 0.6365, 0.9375], ["C", "2i", 0.3536, 0.1161, 0.5635], ["C", "2i", 0.352, 0.7053, 0.4825], ["C", "2i", 0.413, 0.7529, 0.7735], ["C", "2i", 0.4392, 0.2132, 0.1676], ["C", "2i", 0.4362, 0.8213, 0.4272], ["C", "2i", 0.4813, 0.2709, 0.0858], ["C", "2i", 0.4795, 0.6538, 0.5493], ["H", "2i", 0.0509, 0.8496, 0.6519], ["H", "2i", 0.0446, 0.5322, 0.8965], ["H", "2i", 0.0719, 0.9614, 0.8807], ["H", "2i", 0.0626, 0.1214, 0.4896], ["H", "2i", 0.1906, 0.6555, 0.4728], ["H", "2i", 0.3028, 0.8957, 0.0947], ["H", "2i", 0.3031, 0.5937, 1.0017], ["H", "2i", 0.322, 0.3402, 0.7215], ["H", "2i", 0.2911, 0.0265, 0.6079], ["H", "2i", 0.2942, 0.1422, 0.1853], ["H", "2i", 0.3671, 0.636, 0.1644], ["H", "2i", 0.3851, 0.0808, 0.7896], ["H", "2i", 0.4154, 0.564, 0.5932], ["H", "2i", 0.4448, 0.7981, 0.7097], ["N", "2i", 0.0638, 0.4891, 0.2677], ["N", "2i", 0.2101, 0.4768, 0.3294], ["Br", "2i", 0.2896, 0.2184, 0.0029], ["Cl", "2i", 0.2735, 0.8916, 0.3454]], "relaxed_in": "r²SCAN+rVV10", "starting_structure": "a measured one from the Crystallography Open Database"}, "values": {"host_band_gap_eV": 4.02, "stable_charges": [0, -1], "transition_levels": [{"charges": "0/-1", "above_valence_band_eV": 3.14, "below_conduction_band_eV": 0.88}]}, "ground_state": {"method": "r²SCAN+rVV10", "program": "our DFT code", "energy_above_hull_meV_per_atom": 283, "magnetic_order": "none"}, "notes_on_the_results": {"notes": ["VASP then ran HSE06 on two of the defect's structures and on the perfect cell, with the atoms held. Those are the states that were stable in r²SCAN or might become so, and the hybrid hasn't tested any other charge. The valence-band top is the perfect cell's highest level, moved by r²SCAN's step from its k-point to the true top, and the gap of 4.0 eV is HSE06's by our DFT code.", "As the Fermi level rises through the gap, the defect's charge goes from 0 to −1. (0/−1) lies 3.14 eV above the valence-band top and 0.88 eV below the conduction-band bottom. No positive state was found to be stable in the gap.", "Counting from the valence-band top, the study from r²SCAN+rVV10's energies, in the same gap, has (0/−1) at 3.17 eV.", "At a charge of 0, with one unpaired electron and 75% of the atoms' spin on one C, its nearest C (at first 1.90 Å away) moves about 0.05 Å outwards. At a charge of −1, its nearest C (at first 1.90 Å away) moves about 0.1 Å inwards.", "HSE06 often makes so wide a gap too narrow, by a few tenths of an eV or, in the widest, by over 2 eV, so levels may lie further from one edge or both than is given, and one just inside the true gap may be missed.", "The remaining notes are on the crystal's structure and ground state.", "Its volume ends 7% smaller than in the measured structure from which it began. The calculation leaves out thermal and zero-point expansion."]}, "run_times": {"this_property": ["Our DFT code, r²SCAN single point, 2 runs (78 atoms): 12 s (12 k-points) and 40 s (56 k-points) on 16 vCPUs (Intel Xeon).", "Our DFT code, r²SCAN single point with band energies, 4 runs (78 atoms): from 16 s (24 k-points, bands at 4 k-points) to 74 s (12 k-points, bands at 59 k-points) on 16 vCPUs (Intel Xeon), summing to 2.6 min.", "Our DFT code, HSE06 single point with band energies (78 atoms, 8 k-points, bands at 4 k-points): 5.5 min on 32 vCPUs (Intel Xeon).", "Our DFT code, r²SCAN DFPT Γ-point phonons, permittivity and Born charges with their ground state (78 atoms, 12 k-points, further k-points of its own for the field's response): 4.8 min on 16 vCPUs (Intel Xeon).", "pydefect, finite-size charge corrections, 9 runs: 2 to 4 s each on 4 vCPUs, summing to 22 s.", "Its runs, timed or not, include those on the perfect crystal, and the semilocal search for the defect's structures."]}}